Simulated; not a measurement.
{"formula": "BaYIn", "space_group": "P4/nmm", "property": "relaxed structure and formation energy", "method": {"name": "r²SCAN", "program": "dft", "known_error": "On alloys and other crystals with few anions or none in our tests, it missed measured formation enthalpies by 0.05 eV per atom and volumes by 1.5% on average. Its competing phases and elements may have used one too. Put on one zero, their energies agreed within 0.13 meV per atom in nine of ten, but about one magnetic run in fifty ended in another state."}, "notes": ["A learned potential took the relaxation's first steps, and DFT finished it. No distortion of lower symmetry was looked for, except any that an order of spins or orbitals brings, so the crystal may be unstable against one.", "The hull is built from a list of measured and predicted phases of these elements, in the same method. Most of those were relaxed by a learned potential and then loosely by DFT, which in a few left the potential's cell as it was.", "In our tests the cohesive energies of 22 transition metals missed by 0.4 eV per atom on average, and a compound carries its elements' errors in proportion.", "Our list of phases has no other structure of this formula, so none was compared."], "caution": "Some of these results are doubtful; see the notes after them.", "structure": {"origin_choice": 2, "cell": {"a": 5.347, "c": 8.146}, "sites": [["Ba", "2c", 0.25, 0.25, 0.3617], ["Y", "2a", 0.75, 0.25, 0], ["In", "2c", 0.25, 0.25, 0.7946]], "relaxed_in": "r²SCAN", "before_relaxation": {"source": "a calculated one from the Alexandria database", "space_group": "P4/nmm", "origin_choice": 2, "cell": {"a": 5.269, "c": 8.341}, "sites": [["Ba", "2c", 0.25, 0.25, 0.3587], ["Y", "2a", 0.75, 0.25, 0], ["In", "2c", 0.25, 0.25, 0.7864]]}}, "values": {"formation_energy_eV_per_atom": -0.474, "energy_above_hull_meV_per_atom": 10, "cohesive_energy_eV_per_atom": 3.33, "band_gap_eV": 0.0, "states_at_fermi_level_per_eV_per_atom": 0.23, "unenhanced_sommerfeld_coefficient_mJ_per_K2_per_mol_of_atoms": 0.55, "density_g_per_cm3": 4.86, "volume_Å3_per_atom": 38.82, "magnetic_order": "none", "dimensions_of_bonding": 3, "is_polar": false, "nearest_neighbours_Å": {"Y–In": 3.15, "Ba–In": 3.53}, "neighbours": {"Ba": "5 In (1 at 3.53 and 4 at 3.99 Å), 4 Y at 3.98 Å and 4 Ba at 4.40 Å", "Y": "4 In at 3.15 Å, 4 Y at 3.78 Å and 4 Ba at 3.98 Å [distorted cuboctahedron]", "In": "4 Y at 3.15 Å and 5 Ba (1 at 3.53 and 4 at 3.99 Å)"}, "lowest_mixture_of_other_formulas": [{"formula": "Y3In2", "space_group": "I4/mcm", "share_of_atoms": 0.556, "formation_energy_eV_per_atom": -0.592, "structure_is_by_analogy": true}, {"formula": "Ba28In11", "space_group": "Imm2", "share_of_atoms": 0.394, "formation_energy_eV_per_atom": -0.395, "structure_is_by_analogy": true}, {"formula": "Ba", "share_of_atoms": 0.051}], "energy_above_that_mixture_meV_per_atom": 10}, "notes_on_the_results": {"notes": ["The states at the Fermi level are averaged over about 0.1 eV. Its bands overlap so little that this average may be what gives it most of them, so they and the Sommerfeld coefficient are only rough.", "The formation energy is relative to bcc Ba, hcp Y (ferromagnetic in r²SCAN, unlike the real metal; the moments lower that metal by about 40 meV per Y atom) and tetragonal In.", "The relaxed crystal is itself among the listed phases, one from Alexandria.", "No lower state came from starting with parallel or opposed spins.", "It has no gap, as the valence and conduction bands overlap, by at least 0.10 eV."]}, "run_times": {"relaxation_and_ground_state": ["The learned potential PET-MAD, first guess at the structure, which DFT may not use (6 atoms): 14 s on 4 vCPUs (Intel Xeon).", "r²SCAN single point, 9 runs: from 8 s (6 atoms, 192 k-points, light settings) to 30 s (12 atoms, 128 k-points, spin-polarised, light settings) on 4 vCPUs (AMD EPYC), summing to 2.9 min.", "r²SCAN single point, 2 runs (12 atoms, spin-polarised, light settings): 11 s (128 k-points) and 11 s (96 k-points) on 16 vCPUs (AMD EPYC).", "r²SCAN relaxation (6 atoms, 150 k-points, 6 steps): 18 s on 4 vCPUs (AMD EPYC).", "r²SCAN relaxation (6 atoms, 384 k-points, 5 steps): 10 s on 16 vCPUs (AMD EPYC).", "r²SCAN single point with band energies, 3 runs (6 atoms, 192 k-points): from 9 s (bands at 8 k-points) to 20 s (bands at 100 k-points) on 4 vCPUs (AMD EPYC), summing to 42 s.", "r²SCAN single point with band energies (6 atoms, 192 k-points, bands at 328 k-points): 14 s on 16 vCPUs (AMD EPYC).", "Together these used 29 vCPU-minutes."]}}